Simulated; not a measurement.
{"formula": "LiPmTe2", "space_group": "R-3m", "property": "refractive index and optical absorption", "method": {"name": "r²SCAN+rVV10 by independent particles, moved to HSE06's gap, without excitons, local fields, phonons or spin–orbit coupling", "program": "our DFT code", "known_error": "We have no test with 4f electrons held in the core, and in our tests on 54 other crystals with direct gaps over 1.2 eV, it missed the refractive index measured below the gap by 3% on average."}, "notes": ["If p, d or f levels of Te form a band edge, spin–orbit coupling mixes them, which can brighten a weak or forbidden transition, though not one that parity forbids. The 4f electrons of Pm are held in the core, so every transition from or to them is missing, and the real crystal can absorb light below these onsets.", "The onsets share the error of HSE06's gap. In our tests on six semiconductors with 4f electrons in the core, HSE06's gap was narrower than the measured one, mostly an edge of absorption, by 0.35 eV on average and by up to 0.6.", "The remaining notes are on the crystal's structure and ground state.", "Pm is calculated as trivalent, with its 4f electrons held in the core, so their moment and levels are left out. Its PAW file is pslibrary's, regenerated with an added f projector that was set by agreement with VASP.", "Without spin–orbit coupling, a narrow gap in r²SCAN+rVV10 of a compound of Sb, Te, Hg or Tl can be too wide as well as too narrow.", "With spin–orbit coupling a gap in r²SCAN+rVV10 is usually too narrow, so it needn't be nearer the real one than the gap without.", "The ground state's values with spin–orbit coupling are our DFT code's without it, plus the changes that VASP finds in r²SCAN, since our DFT code can't add it with our PAW files that hold 4f electrons in the core."], "caution": "Some of these results are doubtful; see the notes after them.", "structure": {"cell": {"a": 4.413, "c": 21.153}, "sites": [["Li", "3a", 0, 0, 0], ["Pm", "3b", 0, 0, 0.5], ["Te", "6c", 0, 0, 0.2535]], "relaxed_in": "r²SCAN+rVV10", "starting_structure": "a calculated one, made by putting other elements into a structure from the Materials Project or the Crystallography Open Database and relaxing it with the learned potential PET-OMat"}, "values": {"refractive_index_at_long_wavelengths": 2.79, "electronic_permittivity": 7.76, "refractive_index_at_589_nm": 3.22, "refractive_index_at_589_nm_by_polarisation": {"across c": 3.29, "along c": 3.07}, "birefringence_at_long_wavelengths": 0.118, "birefringence_at_589_nm": 0.223, "abbe_number": null, "onset_of_direct_absorption_at_1_per_μm_eV": 2.65, "onset_above_band_gap_eV": 1.31, "onset_of_direct_absorption_at_10_per_μm_eV": 2.71, "direct_absorption_at_589_nm_per_μm": 0, "efficiency_of_an_ideal_solar_cell_0.5_μm_thick_by_direct_absorption_percent": 4.1}, "ground_state": {"method": "r²SCAN+rVV10", "program": "our DFT code", "energy_above_hull_meV_per_atom": 0, "magnetic_order_without_4f_moments": "none"}, "notes_on_the_results": {"notes": ["Every transition is moved up by 0.43 eV, which makes the least direct gap 2.63 eV, as in HSE06. The band gap in HSE06 is 1.34 eV, and without phonons nothing is absorbed between the two.", "The transition across r²SCAN+rVV10's least direct gap, at Γ, is weak: its Kane energy 2|p|²/m is 0.34 eV, as a mean over polarisations (0.51 across c and 0.00 along c). That is summed over the 2 transitions within about 0.03 eV of the lowest. The first transition at that point whose mean Kane energy is 1 eV or more lies 0.16 eV higher. But absorption is strong just above that gap, so the transition across the least direct gap doesn't describe the edge.", "The polarisations' onsets lie close together: their spread, from where one reaches 1 per μm to where all do, is 0.01 eV.", "Up to 10 eV, the mean ε₂, smoothed by 0.1 eV, has peaks of 16 at 3.0 eV and 12 at 5.5 eV.", "The mean index rises by 0.6825 from 656 to 486 nm, for an Abbe number of 3.3, which doesn't count, since the crystal absorbs at or near those wavelengths.", "Sunlight (AM1.5G) offers 35.1 mA/cm² above the band gap of 1.34 eV, of which a film 500 nm thick on a mirror, with no reflection at its front, absorbs 4.6 by direct transitions. With only the radiative loss of a perfect absorber with that gap, a film's efficiency would be 4.1%. With so indirect a gap a real film also absorbs with a phonon's help, as silicon does, and could be far more efficient.", "Spin–orbit coupling, which is left out, narrows the least direct gap by an estimated 0.26 eV, and may move the onsets by as much.", "The remaining notes are on the crystal's structure and ground state.", "The ground state's band edges weren't searched for again with spin–orbit coupling, so its gap with that may be too wide."]}, "run_times": {"this_property": ["Our DFT code, HSE06 single point with band energies (4 atoms, 108 k-points, bands at 2 k-points): 49 s on 16 vCPUs (Intel Xeon).", "Our DFT code, r²SCAN+rVV10 single point with independent-particle optics (4 atoms, 196 k-points, 50 bands, k·p interpolation between the k-points): 61 s on 4 vCPUs (Intel Xeon).", "Our DFT code, r²SCAN+rVV10 single point with independent-particle optics (4 atoms, 196 k-points, 1 k-point for the optics, 14 empty bands): 23 s on 4 vCPUs (Intel Xeon).", "Together these used 19 vCPU-minutes."]}}